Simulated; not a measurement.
{"step": "CH3* → CH2* + H*", "face": "IrAl(110)", "about": "Part of a network of reactions for the thermal atomic layer deposition of IrAl on itself. The slab was cut from the crystal at rev-vdW-DF2's lattice (a = 3.006 Å), and is 6.5 Å thick, with its lowest 50% of atoms held and Al and Ir outermost. In rev-vdW-DF2 it had the lowest surface energy, by only 1 to 3%, of 8 endings of 5 low-index faces that aren't polar, each in its smallest cell, at chemical potentials midway between those of the film's equilibria with its two neighbouring solids. In rev-vdW-DF2's tests of this slab with Cl, CO and an adatom, a finer k-mesh than the energies' moved an energy of adsorption by up to 0.04 eV (2.2%), a wider cell (where the site was the same) by 0.02 eV (1.0%), and more held layers by 0.08 eV (4.1%), where the percentages are of those energies' mean size.", "method": "Plane-wave PAW DFT in our DFT code. rev-vdW-DF2 made the structures and vibrations, from starts that learned potentials proposed, and r²SCAN+rVV10, optB88-vdW and RPBE are single points on those structures. optB88-vdW is close kin to rev-vdW-DF2, so their agreement shows little, and RPBE has no dispersion, so it binds large fragments too weakly. A star marks what is adsorbed. Each fragment is alone in its cell on a clean face, where a film that grows is crowded and rough. Energies are electronic, with no zero-point energy unless they say so. The slab is Al32Ir32, with its lowest 32 atoms held, in a cell of 1.02 nm² by 22.5 Å, with a dipole correction. Its k-mesh is 2×2 shifted for structures and 3×3 for energies, which are extrapolated from a Gaussian smearing of 0.2 eV. Each energy had a search for lower electronic states. rev-vdW-DF2's also tested for a magnet, and the other methods have spin only where it found one. Wavenumbers are with the slab held still, so by the reduced mass the stretch of a bond to one of its atoms is too low, by up to about half where that atom is much the lighter. Reactants and products are each at their lowest found, and apart, from runs that aren't among those timed here. Atoms count as bonded within 1.22 times the sum of their covalent radii plus 0.1 Å, and hollows of different stacking aren't told apart.", "search": "The learned potential PET-MAD began 18 scans and 40 guesses with the bonds half made, and refined the lowest, which it also tried at 24 other places. Another learned potential climbed from 32 copies of the lowest tops. DFT tried 2 of the lowest paths, and a lower one may exist. Moves between sites and conformers are taken to be faster than the step. One calculator jumped between all these structures, which is the likely cause of any warning on its trajectory's energy.", "known_errors": ["Against 15 barriers of small molecules on Ru, Rh, Ir and NiAl, derived from measurements (three are those of functionals that match molecular beams, one of them RPBE), the mean absolute error was 0.41 eV (46% of the mean size) in rev-vdW-DF2, 0.50 (55%) in r²SCAN+rVV10, 0.35 (39%) in optB88-vdW and 0.16 (18%) in RPBE. On average rev-vdW-DF2 put the 7 from the gas 0.56 eV (77%) too low, the 5 splittings on the surface 0.29 eV (31%) too low and the 3 recombinations 0.28 eV (22%) too high. In rev-vdW-DF2, 29 differences between them of over 0.2 eV (0.87 on average) were 58% off, and 86% had the right sign. So rev-vdW-DF2 missed our pass mark (0.2 eV and 25%, with differences under 50% off and 85% right in sign). RPBE met it. Trends between faces are barely tested. No measured case had a halogen, a precursor or a large ligand, or was on Mo or a silicide.", "A random 162 steps were searched again on PET-MAD alone, about three times as hard and from another seed. In rev-vdW-DF2 its top was over 0.1 eV lower (about 14% of a typical barrier) in 24, and that much higher in 11. Only 10 of the lower ones were converged saddles that lead to the products, and those were at most 0.5 eV lower.", "As a test of the program alone, VASP made r²SCAN+rVV10 single points on the same structures for 1099 steps of smaller fragments without spin. Its barriers differed from our DFT code's by a mean 0.004 eV (0.6% of their mean size), and by at most 0.03."], "outcome": "The top is a saddle that was converged on DFT's forces, with a negative curvature along its mode. DFT relaxations from its two sides gave the structures before and after it. Those could stop at 0.05 eV/Å, so either may be a shelf and no true minimum.", "top_above_the_reactants_eV": {"rev-vdW-DF2": 0.48, "r²SCAN+rVV10": 0.39, "optB88-vdW": 0.62, "RPBE": 0.59, "range": "0.23 eV, 44% of their mean size (0.23 eV without RPBE)"}, "reaction_energy_eV": {"rev-vdW-DF2": -0.05, "r²SCAN+rVV10": -0.17, "optB88-vdW": 0.07, "RPBE": 0.08, "range": "0.25 eV, of values near zero (0.24 eV without RPBE)", "signs": "differ"}, "rates": {"about": "By transition-state theory, at kT/h over the highest in free energy of the top and the two sides, with no tunnelling, diffusion or count of equivalent paths. Where two fragments meet, a constant is per site, and is to be multiplied by both coverages. The adsorbate's atoms vibrate harmonically on a rigid slab, with imaginary modes and those under 50 cm⁻¹ raised to that, which understates the entropy of what is loosely bound.", "°C": [200, 300, 400], "forward": {"rev-vdW-DF2_zero_point_change_to_the_top_eV": -0.13, "rev-vdW-DF2_prefactor_over_the_top_at_300_°C_per_s": "6.9e+11", "log10_rate_constant_per_s": {"rev-vdW-DF2": [8.1, 8.8, 9.3], "r²SCAN+rVV10": [9.1, 9.6, 10.0], "optB88-vdW": [6.6, 7.6, 8.2], "RPBE": [7.0, 7.8, 8.5], "range": [2.5, 2.0, 1.8], "range_without_RPBE": [2.5, 2.0, 1.8]}}, "backward": {"rev-vdW-DF2_zero_point_change_to_the_top_eV": 0.0, "rev-vdW-DF2_prefactor_over_the_top_at_300_°C_per_s": "5.6e+12", "log10_rate_constant_per_s": {"rev-vdW-DF2": [7.0, 8.0, 8.7], "r²SCAN+rVV10": [6.8, 7.8, 8.6], "optB88-vdW": [6.8, 7.9, 8.6], "RPBE": [7.3, 8.3, 8.9], "range": [0.5, 0.5, 0.3], "range_without_RPBE": [0.2, 0.2, 0.1]}}}, "in_rev-vdW-DF2": {"apart": {"CH3*": "C to 1 Ir", "CH2*": "C to 1 Al and 2 Ir; H to 1 Al", "H*": "H to 1 Ir"}, "along_the_path": {"before": {"eV_against_the_top_on_the_structures_mesh": -0.6, "parting_C1–H2_Å": 1.1, "bonded": "C to 1 Ir"}, "top": {"eV_against_the_top_on_the_structures_mesh": 0.0, "parting_C1–H2_Å": 1.55, "bonded": "C to 1 Al and 2 Ir; H to 1 Ir"}, "after": {"eV_against_the_top_on_the_structures_mesh": -0.42, "parting_C1–H2_Å": 2.47, "bonded": "C to 1 Al and 2 Ir; H to 1 Ir; H to 1 Al"}}, "at_the_top": {"bonds_to_the_slab_Å": {"C1–Ir(s)": [2.14, 2.26], "C1–Al(s)": [2.39], "H2–Ir(s)": [1.67]}, "own_bonds_Å": {"C1–H3": 1.11, "C1–H4": 1.1}, "bader_charge_e": -0.36, "bader_charges_e": {"C1": -0.41, "H2": -0.01, "H3": -0.01, "H4": 0.07}, "work_function_eV": {"clean": 5.22, "with_it": 4.83}, "d_band_centre_of_the_bonded_atoms_when_clean_eV": -1.69, "largest_move_of_a_slab_atom_Å": 0.2, "wavenumbers_cm-1": "749i 137 288 345 524 688 903 1004 1422 1911 2830 3000", "structure_Å": "C1 0.00 0.00 1.49; H2 -1.17 -1.01 1.58; H3 0.77 -0.65 1.97; H4 -0.46 0.56 2.31; Al(s) 1.40 -1.07 -0.13; Ir(s) -1.33 -0.95 -0.07; Ir(s) 0.33 1.35 -0.14"}}, "run_times": ["a search for a fragment's poses with the learned potential PET-MAD (68 atoms): 53 s on 16 vCPUs (AMD EPYC).", "a search for a step's saddles with the learned potential PET-MAD (68 atoms): 232 s on 16 vCPUs (AMD EPYC).", "rev-vdW-DF2 search for a saddle and its ends in our DFT code, with the learned potential PET-MAD choosing the steps (68 atoms): 667 s on 16 vCPUs (Intel Xeon).", "rev-vdW-DF2 relaxation of a slab in our DFT code (64 atoms): 18 s on 16 vCPUs (AMD EPYC).", "rev-vdW-DF2 single point on a slab in our DFT code, with a search for lower electronic states, 3 runs (64 to 68 atoms): 18 to 372 s each on 16 vCPUs (AMD EPYC, Intel Xeon).", "r²SCAN+rVV10 single point on a slab in our DFT code, with a search for lower electronic states, 2 runs (64 to 68 atoms): 67 to 225 s each on 16 vCPUs (AMD EPYC, Intel Xeon).", "optB88-vdW single point on a slab in our DFT code, with a search for lower electronic states, 2 runs (64 to 68 atoms): 24 to 63 s each on 16 vCPUs (AMD EPYC, Intel Xeon).", "RPBE single point on a slab in our DFT code, with a search for lower electronic states, 2 runs (64 to 68 atoms): 18 to 35 s each on 16 vCPUs (AMD EPYC, Intel Xeon).", "searches for saddles and their ends with a learned potential, and not DFT (68 atoms): 14 s on one shared H100.", "rev-vdW-DF2 force constants of an adsorbate by finite differences in our DFT code (68 atoms): 321 s on 16 vCPUs (Intel Xeon)."]}